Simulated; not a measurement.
{"formula": "K2Pt(CO3)2", "space_group": "C2/m", "property": "electric field gradients and quadrupole couplings", "method": {"name": "r²SCAN", "program": "dft", "known_error": "In our tests on 74 crystals, 83 quadrupole couplings of various elements lay typically 10% from the measured ones, and within 25% four times in five, though small ones can be far off."}, "notes": ["The gradients are for atoms at rest. Vzz is the tensor's principal value of largest size. A coupling is the size of eQVzz/h, for the isotope's tabulated quadrupole moment Q (Stone, IAEA, INDC(NDS)-0833, 2021). A site's number counts its element's sites in the structure's order.", "Spin–orbit coupling is left out, which can move the gradients at and beside Pt. In our tests it moved some heavy elements' by next to nothing, and Bi's in Bi₂Se₃ by over half.", "The remaining notes are on the crystal's structure and ground state.", "In our tests on compounds of Rh, Ir, Pd, Pt or Au with oxygen or a halogen, the gap in r²SCAN was typically 30 to 50% narrower than HSE06's, which may itself be too wide."], "caution": "Some of these results are doubtful; see the notes after them.", "structure": {"cell": {"a": 11.438, "b": 5.02, "c": 6.089, "beta": 116.47}, "sites": [["K", "4i", 0.1956, 0, 0.7109], ["Pt", "2a", 0, 0, 0], ["C", "4i", 0.4976, 0, 0.7654], ["O", "4i", 0.3845, 0, 0.1826], ["O", "8j", 0.072, 0.281, 0.2672]], "relaxed_in": "r²SCAN", "starting_structure": "a calculated one from the Alexandria database"}, "values": {"sites": {"K": {"Vzz_1e21_V_per_m2": 0.62, "asymmetry": 0.21, "Vzz_axis": "at 88° to its shortest bond (to O)", "isotope": "39K", "quadrupole_coupling_size_MHz": 0.902, "highest_NQR_line_MHz": 0.454}, "Pt": {"Vzz_1e21_V_per_m2": null}, "C": {"Vzz_1e21_V_per_m2": 2.92, "asymmetry": 0.45}, "O1": {"Vzz_1e21_V_per_m2": -13.4, "asymmetry": 0.55, "isotope": "17O", "quadrupole_coupling_size_MHz": 8.3, "highest_NQR_line_MHz": 2.36}, "O2": {"Vzz_1e21_V_per_m2": -13.8, "asymmetry": 0.98, "isotope": "17O", "quadrupole_coupling_size_MHz": 8.57, "highest_NQR_line_MHz": 2.27}}}, "ground_state": {"method": "r²SCAN", "program": "dft", "energy_above_hull_meV_per_atom": 22, "magnetic_order": "none"}, "notes_on_the_results": {"notes": ["In 10²¹ V/m², Vzz comes out as −13.7 (asymmetry 0.17) at Pt. That isn't given as a value, since it's what is left of large parts that cancel, on which our codes have disagreed.", "Where the asymmetry is near 1, Vzz's sign and axis say little."]}, "run_times": {"this_property": ["r²SCAN single point with electric field gradients (11 atoms, 240 k-points): 17 s on 4 vCPUs (Intel Xeon)."]}}